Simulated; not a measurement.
{"formula": "BaH2Br4", "space_group": "Fdd2", "property": "spin–orbit splittings at the band edges", "method": {"name": "r²SCAN with spin–orbit coupling", "program": "dft", "known_error": "In our tests on 11 semiconductors with no atom heavier than tellurium, r²SCAN's split-off energies were typically 5% under the measured ones (in Carrier and Wei, arXiv:cond-mat/0403409), while its gaps are usually too narrow, and its spin splittings have had only one test against measurement (Sakano et al., arXiv:1205.3005)."}, "notes": ["The bands, and so the gap, were made self-consistent with spin–orbit coupling, with no atom moved.", "Coordinates of k are in the reciprocal axes of the conventional cell.", "The remaining notes are on the crystal's structure and ground state.", "The gap of a halide in r²SCAN+rVV10 is typically 25 to 35% too narrow, by our tests."], "caution": "The crystal's structure or ground state is in some doubt; see the notes after the results.", "structure": {"cell": {"a": 13.466, "b": 14.747, "c": 7.601}, "sites": [["Ba", "8a", 0, 0, 0], ["H", "16b", -0.0081, 0.2025, 0.3995], ["Br", "16b", 0.0938, 0.1968, -0.0769], ["Br", "16b", 0.0648, 0.1198, 0.3919]], "relaxed_in": "r²SCAN+rVV10", "starting_structure": "a calculated one from the Alexandria database"}, "values": {"r²SCAN_gap_without_the_coupling_eV": 4.73, "r²SCAN_gap_with_the_coupling_eV": 4.65, "valence_top_at": "near k = (0.17, 0, 0)", "conduction_bottom_at": "Γ", "valence_split_off_energy_eV": 0.19, "valence_spin_splitting_meV": 18, "valence_spin_splitting_coefficient_α_eV_Å": 0.11, "conduction_spin_splitting_meV": 0, "conduction_spin_splitting_coefficient_α_eV_Å": "under 0.05"}, "ground_state": {"method": "r²SCAN+rVV10", "program": "dft", "energy_above_hull_meV_per_atom": 58, "magnetic_order": "none"}, "notes_on_the_results": {"notes": ["Without the coupling, the valence edge at Γ has three levels within 280 meV. With it, the second pair of levels there lies 174 meV lower than the first, and the third 360 meV lower. That fits one threefold level which the crystal field has split, with a split-off energy of 190 meV, though the levels' orbitals weren't examined.", "Without the coupling, the conduction edge isn't a threefold level that lies clear of the other bands, so it gets no split-off energy.", "Spins at the valence edge: the band's two branches lie 18 meV apart. The edge lies 0.078 Å⁻¹ from Γ, where time reversal makes them meet, and 2.4 meV higher than the band there. Near Γ they part by 2αk, with a linear coefficient α of 0.11 eV Å along [1 0 0], 0.09 along [0 1 0], and next to nothing at right angles to both. The spins turn the opposite way to k as k goes round the point, in Dresselhaus's pattern. Their component along any one axis makes up at most 54% of their squared length, with each direction of k weighted by its splitting squared. Rashba's pattern makes up 0% of the spins' squared length, with the same weights.", "Spins at the conduction edge: the band's two branches lie within 1 meV of each other. Near Γ they have no splitting that is linear in k, or one with a coefficient under 0.05 eV Å. The fit gives about 0.023, which is too small to be resolved here.", "The remaining notes are on the crystal's structure and ground state.", "The crystal's relaxation moved far from the starting structure."]}, "run_times": {"this_property": ["r²SCAN single point, 2 runs (14 atoms): 11 s (3×3×3 k-mesh) and 21 s (5×5×5 k-mesh) on 4 vCPUs (Intel Xeon).", "r²SCAN single point with band energies (14 atoms, 3×3×3 k-mesh, bands at 63 k-points): 12 s on 16 vCPUs (Intel Xeon).", "r²SCAN single point with band energies (14 atoms, 3×3×3 k-mesh, bands at 6 k-points): 11 s on 4 vCPUs (Intel Xeon).", "r²SCAN+SOC single point with band energies (14 atoms, 3×3×3 k-mesh, with a search for the band edges over many further k-points): 54 s on 16 vCPUs (Intel Xeon).", "Together these used 20 vCPU-minutes."]}}